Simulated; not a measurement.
{"material": "amorphous Tb₀.₇Hf₀.₃O₁N₀.₄₃ on 4H-SiC", "family": "amorphous insulators on GaN and silicon carbide", "design": {"channel": "4H-SiC", "host": "Tb", "guest": "Hf", "share": 0.3, "nitrogen": 0.3}, "what": "one periodic stack of amorphous Tb₀.₇Hf₀.₃O₁N₀.₄₃ and 4H-SiC(0001), with two interfaces", "formula": "Hf12Tb28C120H24N20O48Si120", "method": "Quenched from the melt with the learned potential PET-MAD, and partly relaxed in r²SCAN (our DFT code) with the channel's inner planes held. The barriers use this stack's line-up, HSE06 edges for the channel, and dielectric-dependent PBE0 edges for the vibrating glass. The channel is two mirrored halves, whose backs are capped with hydrogen and face each other across a gap.", "check_against_measurements": {"summary": "Barriers for holes were compared with 18 photoemission values from three groups, mostly of simple oxides on GaN. A change of insulator within one group's values was 0.63 eV off, against 1.03 eV for predicting no change, but among the metal oxides alone it was hardly better than predicting no change. Barriers for electrons failed the same check (1.6 eV off, no better than no change), and oxynitrides, the interface's own dipole and the other properties are unchecked.", "properties": {"barrier for holes": {"bar": "missed, with an error in a change of 0.63 eV, where 0.5 was allowed and predicting no change gives 1.03", "least_change_taken_as_resolved": "0.65 eV"}}, "failed": {"barrier for electrons": "an error in a change of 1.63 eV, against a bar of 0.50 and 1.60 for predicting no change"}}, "known_limit": "Against 12 measured cases on GaN and SiC, ten of this method's conduction edges were within about 0.8 eV, as often high as low. MgO's was about 3 eV too low, and that of an oxide of Al and Ti 1.5 eV too high. So a change in the barrier for electrons between insulators was no better than predicting none. Where our DFT code holds a lanthanide's 4f shell in the core, it uses pslibrary's PAW files with an added f projector. That projector was set by agreement with VASP, so a repeat in VASP isn't wholly independent.", "caveats": ["The learned potential treated Tb as Y. DFT has Tb with its 4f shell in the core, so the edges leave out any 4f levels.", "By our own rule, a cell is partly crystallised if its cations' strongest Bragg peak is over half a perfect crystal's. Glassy ones have 0.15 to 0.4 of it, and some lie between.", "The hybrid's gaps of these glasses can miss those of real films by about 2 eV either way. Silica's is 9.9 eV against a measured 8.9 (Afanas'ev and Stesmans, 2000), and MgO's barriers on GaN are 2.3 eV for holes and 0.1 for electrons, against a measured 1.2 and 2.8 (Supardan and colleagues, 2019)."], "quench_ps": 13.8, "partly_crystallised": false, "strongest_bragg_peak_of_the_cations": 0.273, "barriers_ev": {"electrons": -0.344, "holes": 1.043}, "r2scan_gap_at_one_k_point_ev": 1.013, "largest_force_left_ev_angstrom": 0.225, "structure_from_learned_potential": {"lattice_angstrom": [[9.228, 5.328, 0.0], [-9.228, 5.328, 0.0], [0.0, 0.0, 47.315]], "sites_fractional": [["Si", 0.0048, 0.5042, 0.5752], ["Si", 0.1691, 0.8327, 0.579], ["Si", 0.9951, 0.0018, 0.5829], ["Si", 0.1665, 0.3384, 0.5801], ["Si", 0.3369, 0.6734, 0.5783], ["Si", 0.3295, 0.1691, 0.5806], ["Si", 0.5007, 0.5047, 0.5806], ["Si", 0.6645, 0.8417, 0.5794], ["Si", 0.5022, 0.011, 0.5808], ["Si", 0.6652, 0.3355, 0.5757], ["Si", 0.8361, 0.6647, 0.5814], ["Si", 0.8342, 0.1758, 0.5803], ["C", 0.1705, 0.6707, 0.564], ["C", 0.3329, 0.0039, 0.5666], ["C", 0.1636, 0.1688, 0.5673], ["C", 0.3333, 0.5038, 0.5661], ["C", 0.4998, 0.8414, 0.5657], ["C", 0.4972, 0.3352, 0.566], ["C", 0.67, 0.6727, 0.5671], ["C", 0.8331, 0.0067, 0.5669], ["C", 0.6679, 0.1699, 0.5652], ["C", 0.8344, 0.5017, 0.5647], ["C", 0.0011, 0.8358, 0.5675], ["C", 0.001, 0.3351, 0.5649], ["Si", 0.1678, 0.6678, 0.5251], ["Si", 0.3331, 0.0007, 0.5266], ["Si", 0.1657, 0.1666, 0.527], ["Si", 0.3333, 0.5004, 0.5263], ["Si", 0.5, 0.8349, 0.5261], ["Si", 0.4992, 0.3334, 0.5261], ["Si", 0.6677, 0.6682, 0.527], ["Si", 0.8337, 0.0013, 0.5268], ["Si", 0.6668, 0.1666, 0.5257], ["Si", 0.8328, 0.5003, 0.5253], ["Si", 0.9998, 0.8342, 0.5271], ["Si", 0.0002, 0.3326, 0.5256], ["C", 0.1667, 0.5, 0.5128], ["C", 0.3333, 0.8333, 0.5128], ["C", 0.1667, 1.0, 0.5128], ["C", 0.3333, 0.3333, 0.5128], ["C", 0.5, 0.6667, 0.5128], ["C", 0.5, 0.1667, 0.5128], ["C", 0.6667, 0.5, 0.5128], ["C", 0.8333, 0.8333, 0.5128], ["C", 0.6667, 1.0, 0.5128], ["C", 0.8333, 0.3333, 0.5128], ["C", 0.0, 0.6667, 0.5128], ["C", 0.0, 0.1667, 0.5128], ["Si", 0.1667, 0.5, 0.4728], ["Si", 0.3333, 0.8333, 0.4728], ["Si", 0.1667, 1.0, 0.4728], ["Si", 0.3333, 0.3333, 0.4728], ["Si", 0.5, 0.6667, 0.4728], ["Si", 0.5, 0.1667, 0.4728], ["Si", 0.6667, 0.5, 0.4728], ["Si", 0.8333, 0.8333, 0.4728], ["Si", 0.6667, 1.0, 0.4728], ["Si", 0.8333, 0.3333, 0.4728], ["Si", 0.0, 0.6667, 0.4728], ["Si", 0.0, 0.1667, 0.4728], ["C", 0.1667, 0.6667, 0.4594], ["C", 0.3333, 0.0, 0.4594], ["C", 0.1667, 0.1667, 0.4594], ["C", 0.3333, 0.5, 0.4594], ["C", 0.5, 0.8333, 0.4594], ["C", 0.5, 0.3333, 0.4594], ["C", 0.6667, 0.6667, 0.4594], ["C", 0.8333, 0.0, 0.4594], ["C", 0.6667, 0.1667, 0.4594], ["C", 0.8333, 0.5, 0.4594], ["C", 0.0, 0.8333, 0.4594], ["C", 0.0, 0.3333, 0.4594], ["Si", 0.1667, 0.6667, 0.4195], ["Si", 0.3333, 0.0, 0.4195], ["Si", 0.1667, 0.1667, 0.4195], ["Si", 0.3333, 0.5, 0.4195], ["Si", 0.5, 0.8333, 0.4195], ["Si", 0.5, 0.3333, 0.4195], ["Si", 0.6667, 0.6667, 0.4195], ["Si", 0.8333, 0.0, 0.4195], ["Si", 0.6667, 0.1667, 0.4195], ["Si", 0.8333, 0.5, 0.4195], ["Si", 0.0, 0.8333, 0.4195], ["Si", 0.0, 0.3333, 0.4195], ["C", 1.0, 0.5, 0.4064], ["C", 0.1667, 0.8333, 0.4064], ["C", 0.0, 0.0, 0.4064], ["C", 0.1667, 0.3333, 0.4064], ["C", 0.3333, 0.6667, 0.4064], ["C", 0.3333, 0.1667, 0.4064], ["C", 0.5, 0.5, 0.4064], ["C", 0.6667, 0.8333, 0.4064], ["C", 0.5, 1.0, 0.4064], ["C", 0.6667, 0.3333, 0.4064], ["C", 0.8333, 0.6667, 0.4064], ["C", 0.8333, 0.1667, 0.4064], ["Si", 1.0, 0.5, 0.3663], ["Si", 0.1667, 0.8333, 0.3663], ["Si", 0.0, 0.0, 0.3663], ["Si", 0.1667, 0.3333, 0.3663], ["Si", 0.3333, 0.6667, 0.3663], ["Si", 0.3333, 0.1667, 0.3663], ["Si", 0.5, 0.5, 0.3663], ["Si", 0.6667, 0.8333, 0.3663], ["Si", 0.5, 1.0, 0.3663], ["Si", 0.6667, 0.3333, 0.3663], ["Si", 0.8333, 0.6667, 0.3663], ["Si", 0.8333, 0.1667, 0.3663], ["C", 0.1667, 0.6667, 0.353], ["C", 0.3333, 0.0, 0.353], ["C", 0.1667, 0.1667, 0.353], ["C", 0.3333, 0.5, 0.353], ["C", 0.5, 0.8333, 0.353], ["C", 0.5, 0.3333, 0.353], ["C", 0.6667, 0.6667, 0.353], ["C", 0.8333, 0.0, 0.353], ["C", 0.6667, 0.1667, 0.353], ["C", 0.8333, 0.5, 0.353], ["C", 0.0, 0.8333, 0.353], ["C", 0.0, 0.3333, 0.353], ["H", 0.1667, 0.6667, 0.3304], ["H", 0.3333, 0.0, 0.3304], ["H", 0.1667, 0.1667, 0.3304], ["H", 0.3333, 0.5, 0.3304], ["H", 0.5, 0.8333, 0.3304], ["H", 0.5, 0.3333, 0.3304], ["H", 0.6667, 0.6667, 0.3304], ["H", 0.8333, 0.0, 0.3304], ["H", 0.6667, 0.1667, 0.3304], ["H", 0.8333, 0.5, 0.3304], ["H", 0.0, 0.8333, 0.3304], ["H", 0.0, 0.3333, 0.3304], ["Si", 0.9937, 0.4989, 0.9984], ["Si", 0.1691, 0.8438, 0.9985], ["Si", 0.0007, 0.0031, 0.0007], ["Si", 0.1637, 0.3327, 0.0007], ["Si", 0.3324, 0.666, 0.9991], ["Si", 0.3378, 0.1749, 0.9971], ["Si", 0.5123, 0.5046, 0.9998], ["Si", 0.6651, 0.8337, 0.9999], ["Si", 0.4982, 0.9992, 0.9999], ["Si", 0.6665, 0.333, 0.9999], ["Si", 0.8377, 0.6751, 0.9998], ["Si", 0.8314, 0.1646, 0.0002], ["C", 0.1643, 0.6684, 0.0113], ["C", 0.3354, 0.0062, 0.0125], ["C", 0.1686, 0.169, 0.0128], ["C", 0.3365, 0.5002, 0.0119], ["C", 0.4978, 0.8326, 0.0132], ["C", 0.5023, 0.335, 0.0132], ["C", 0.6701, 0.6715, 0.014], ["C", 0.8324, 0.0001, 0.0135], ["C", 0.6658, 0.166, 0.0131], ["C", 0.8321, 0.5022, 0.0126], ["C", 0.0036, 0.8387, 0.0138], ["C", 0.9978, 0.335, 0.0131], ["Si", 0.166, 0.667, 0.0523], ["Si", 0.3335, 0.0014, 0.0526], ["Si", 0.1675, 0.1669, 0.0529], ["Si", 0.3342, 0.5002, 0.0527], ["Si", 0.4993, 0.833, 0.0531], ["Si", 0.5002, 0.3332, 0.053], ["Si", 0.6673, 0.6675, 0.0533], ["Si", 0.8331, 0.9997, 0.0533], ["Si", 0.6662, 0.1665, 0.0531], ["Si", 0.8333, 0.5004, 0.0528], ["Si", 0.0009, 0.8343, 0.0532], ["Si", 0.9995, 0.3339, 0.0531], ["C", 0.1667, 0.5, 0.0664], ["C", 0.3333, 0.8333, 0.0664], ["C", 0.1667, 1.0, 0.0664], ["C", 0.3333, 0.3333, 0.0664], ["C", 0.5, 0.6667, 0.0664], ["C", 0.5, 0.1667, 0.0664], ["C", 0.6667, 0.5, 0.0664], ["C", 0.8333, 0.8333, 0.0664], ["C", 0.6667, 1.0, 0.0664], ["C", 0.8333, 0.3333, 0.0664], ["C", 0.0, 0.6667, 0.0664], ["C", 0.0, 0.1667, 0.0664], ["Si", 0.1667, 0.5, 0.1064], ["Si", 0.3333, 0.8333, 0.1064], ["Si", 0.1667, 1.0, 0.1064], ["Si", 0.3333, 0.3333, 0.1064], ["Si", 0.5, 0.6667, 0.1064], ["Si", 0.5, 0.1667, 0.1064], ["Si", 0.6667, 0.5, 0.1064], ["Si", 0.8333, 0.8333, 0.1064], ["Si", 0.6667, 1.0, 0.1064], ["Si", 0.8333, 0.3333, 0.1064], ["Si", 0.0, 0.6667, 0.1064], ["Si", 0.0, 0.1667, 0.1064], ["C", 0.1667, 0.6667, 0.1198], ["C", 0.3333, 0.0, 0.1198], ["C", 0.1667, 0.1667, 0.1198], ["C", 0.3333, 0.5, 0.1198], ["C", 0.5, 0.8333, 0.1198], ["C", 0.5, 0.3333, 0.1198], ["C", 0.6667, 0.6667, 0.1198], ["C", 0.8333, 0.0, 0.1198], ["C", 0.6667, 0.1667, 0.1198], ["C", 0.8333, 0.5, 0.1198], ["C", 0.0, 0.8333, 0.1198], ["C", 0.0, 0.3333, 0.1198], ["Si", 0.1667, 0.6667, 0.1597], ["Si", 0.3333, 0.0, 0.1597], ["Si", 0.1667, 0.1667, 0.1597], ["Si", 0.3333, 0.5, 0.1597], ["Si", 0.5, 0.8333, 0.1597], ["Si", 0.5, 0.3333, 0.1597], ["Si", 0.6667, 0.6667, 0.1597], ["Si", 0.8333, 0.0, 0.1597], ["Si", 0.6667, 0.1667, 0.1597], ["Si", 0.8333, 0.5, 0.1597], ["Si", 0.0, 0.8333, 0.1597], ["Si", 0.0, 0.3333, 0.1597], ["C", 1.0, 0.5, 0.1728], ["C", 0.1667, 0.8333, 0.1728], ["C", 0.0, 0.0, 0.1728], ["C", 0.1667, 0.3333, 0.1728], ["C", 0.3333, 0.6667, 0.1728], ["C", 0.3333, 0.1667, 0.1728], ["C", 0.5, 0.5, 0.1728], ["C", 0.6667, 0.8333, 0.1728], ["C", 0.5, 1.0, 0.1728], ["C", 0.6667, 0.3333, 0.1728], ["C", 0.8333, 0.6667, 0.1728], ["C", 0.8333, 0.1667, 0.1728], ["Si", 1.0, 0.5, 0.2129], ["Si", 0.1667, 0.8333, 0.2129], ["Si", 0.0, 0.0, 0.2129], ["Si", 0.1667, 0.3333, 0.2129], ["Si", 0.3333, 0.6667, 0.2129], ["Si", 0.3333, 0.1667, 0.2129], ["Si", 0.5, 0.5, 0.2129], ["Si", 0.6667, 0.8333, 0.2129], ["Si", 0.5, 1.0, 0.2129], ["Si", 0.6667, 0.3333, 0.2129], ["Si", 0.8333, 0.6667, 0.2129], ["Si", 0.8333, 0.1667, 0.2129], ["C", 0.1667, 0.6667, 0.2262], ["C", 0.3333, 0.0, 0.2262], ["C", 0.1667, 0.1667, 0.2262], ["C", 0.3333, 0.5, 0.2262], ["C", 0.5, 0.8333, 0.2262], ["C", 0.5, 0.3333, 0.2262], ["C", 0.6667, 0.6667, 0.2262], ["C", 0.8333, 0.0, 0.2262], ["C", 0.6667, 0.1667, 0.2262], ["C", 0.8333, 0.5, 0.2262], ["C", 0.0, 0.8333, 0.2262], ["C", 0.0, 0.3333, 0.2262], ["H", 0.1667, 0.6667, 0.2488], ["H", 0.3333, 0.0, 0.2488], ["H", 0.1667, 0.1667, 0.2488], ["H", 0.3333, 0.5, 0.2488], ["H", 0.5, 0.8333, 0.2488], ["H", 0.5, 0.3333, 0.2488], ["H", 0.6667, 0.6667, 0.2488], ["H", 0.8333, 0.0, 0.2488], ["H", 0.6667, 0.1667, 0.2488], ["H", 0.8333, 0.5, 0.2488], ["H", 0.0, 0.8333, 0.2488], ["H", 0.0, 0.3333, 0.2488], ["O", 0.8257, 0.2804, 0.9101], ["Tb", 0.7789, 0.5739, 0.8228], ["Tb", 0.6244, 0.1127, 0.824], ["O", 0.1316, 0.7432, 0.6686], ["O", 0.0078, 0.6445, 0.7222], ["O", 0.1475, 0.3892, 0.9127], ["Tb", 0.2821, 0.4132, 0.7624], ["O", 0.3337, 0.091, 0.9007], ["Tb", 0.7535, 0.5164, 0.9366], ["N", 0.2615, 0.4314, 0.7162], ["O", 0.3368, 0.6851, 0.6131], ["O", 0.3903, 0.0462, 0.8425], ["N", 0.6931, 0.6603, 0.7236], ["Tb", 0.0193, 0.8352, 0.6399], ["O", 0.4865, 0.8952, 0.8026], ["O", 0.0103, 0.4407, 0.6618], ["O", 0.1746, 0.8114, 0.6136], ["Tb", 0.4964, 0.87, 0.6459], ["N", 0.4195, 0.0153, 0.6768], ["O", 0.7063, 0.7378, 0.833], ["N", 0.174, 0.8575, 0.962], ["O", 0.7956, 0.7094, 0.9094], ["O", 0.6656, 0.3268, 0.965], ["Tb", 0.1237, 0.5323, 0.7041], ["Hf", 0.1588, 0.6802, 0.9459], ["O", 0.9484, 0.128, 0.6947], ["O", 0.2223, 0.5002, 0.7984], ["N", 0.5486, 0.9862, 0.9082], ["O", 0.9971, 0.0058, 0.9656], ["N", 0.5162, 0.0429, 0.6164], ["Tb", 0.99, 0.1748, 0.6449], ["O", 0.3277, 0.1719, 0.6151], ["Tb", 0.998, 0.4143, 0.8027], ["Hf", 0.9783, 0.3181, 0.9408], ["Tb", 0.8473, 0.1332, 0.7563], ["O", 0.4985, 0.9926, 0.965], ["N", 0.3282, 0.6614, 0.9621], ["Tb", 0.263, 0.5549, 0.8811], ["N", 0.9793, 0.9976, 0.6188], ["Hf", 0.6967, 0.5292, 0.6911], ["Tb", 0.8672, 0.9744, 0.8219], ["O", 0.8824, 0.0194, 0.912], ["O", 0.5892, 0.0964, 0.7386], ["O", 0.9957, 0.6121, 0.8163], ["Tb", 0.2125, 0.8787, 0.7074], ["O", 0.5657, 0.4087, 0.9016], ["Tb", 0.474, 0.6637, 0.7053], ["Tb", 0.8113, 0.3949, 0.6341], ["Tb", 0.2172, 0.8517, 0.8149], ["O", 0.6471, 0.8493, 0.6136], ["O", 0.8556, 0.9227, 0.7762], ["Tb", 0.6733, 0.6883, 0.6368], ["O", 0.4834, 0.6375, 0.7733], ["N", 0.4066, 0.4819, 0.8541], ["O", 0.0546, 0.955, 0.7177], ["Hf", 0.8484, 0.5186, 0.7474], ["O", 0.8396, 0.2056, 0.6147], ["N", 0.6609, 0.8351, 0.9633], ["N", 0.841, 0.642, 0.617], ["N", 0.9823, 0.4915, 0.9603], ["Hf", 0.502, 0.8208, 0.939], ["O", 0.2475, 0.902, 0.7691], ["O", 0.3384, 0.16, 0.7189], ["O", 0.3038, 0.7299, 0.848], ["O", 0.0153, 0.5106, 0.6094], ["O", 0.1961, 0.7142, 0.9049], ["Tb", 0.0884, 0.989, 0.7667], ["N", 0.4984, 0.5028, 0.6155], ["Hf", 0.8274, 0.8477, 0.9419], ["O", 0.6364, 0.8323, 0.6736], ["O", 0.8353, 0.1634, 0.9657], ["Hf", 0.1613, 0.6256, 0.6396], ["Hf", 0.1597, 0.198, 0.7099], ["O", 0.5296, 0.5363, 0.675], ["Tb", 0.6055, 0.6263, 0.8818], ["N", 0.8453, 0.6956, 0.9645], ["Hf", 0.5317, 0.188, 0.7083], ["Tb", 0.3542, 0.9112, 0.8809], ["Tb", 0.1724, 0.032, 0.9367], ["Hf", 0.4575, 0.1489, 0.6434], ["O", 0.8412, 0.7264, 0.6727], ["N", 0.8375, 0.1695, 0.8018], ["N", 0.3452, 0.1897, 0.9606], ["Tb", 0.3363, 0.4209, 0.6475], ["O", 0.197, 0.2117, 0.667], ["O", 0.319, 0.744, 0.721], ["O", 0.3143, 0.6235, 0.6661], ["O", 0.7336, 0.0395, 0.8542], ["Tb", 0.4449, 0.2807, 0.8635], ["Hf", 0.7548, 0.082, 0.8951], ["Tb", 0.4536, 0.8873, 0.7569], ["O", 0.7679, 0.598, 0.7781], ["O", 0.9348, 0.3952, 0.7581], ["Tb", 0.8252, 0.8886, 0.7019], ["O", 0.6596, 0.8836, 0.7381], ["N", 0.6236, 0.3247, 0.6652], ["Tb", 0.4308, 0.6601, 0.8199], ["N", 0.4587, 0.657, 0.9092], ["N", 0.0971, 0.1935, 0.7546], ["O", 0.6436, 0.3446, 0.8354], ["O", 0.1583, 0.3435, 0.6149], ["Hf", 0.6883, 0.7306, 0.7619], ["O", 0.1504, 0.3293, 0.9659], ["Tb", 0.5177, 0.1612, 0.9354], ["O", 0.5372, 0.5096, 0.9656], ["O", 0.0685, 0.9511, 0.814], ["N", 0.6898, 0.3923, 0.7224], ["Tb", 0.3519, 0.4512, 0.9405]]}, "structure_after_r2scan": {"lattice_angstrom": [[9.228, 5.328, 0.0], [-9.228, 5.328, 0.0], [0.0, 0.0, 47.315]], "sites_fractional": [["Si", 0.9987, 0.4991, 0.5772], ["Si", 0.1733, 0.8384, 0.5792], ["Si", 0.9939, 0.9922, 0.583], ["Si", 0.1665, 0.3352, 0.5811], ["Si", 0.3306, 0.6676, 0.5794], ["Si", 0.3305, 0.1683, 0.5801], ["Si", 0.5004, 0.5046, 0.58], ["Si", 0.6621, 0.8364, 0.5796], ["Si", 0.5018, 0.0084, 0.5819], ["Si", 0.6645, 0.3356, 0.5704], ["Si", 0.8339, 0.6638, 0.58], ["Si", 0.8381, 0.1655, 0.5795], ["C", 0.1653, 0.6671, 0.5657], ["C", 0.3372, 0.0064, 0.5661], ["C", 0.1628, 0.1661, 0.568], ["C", 0.3313, 0.501, 0.5665], ["C", 0.4963, 0.8374, 0.5668], ["C", 0.497, 0.3346, 0.5656], ["C", 0.6681, 0.6706, 0.5664], ["C", 0.8321, 0.9989, 0.5666], ["C", 0.6703, 0.1691, 0.5666], ["C", 0.8333, 0.4998, 0.5643], ["C", 0.0018, 0.8328, 0.5666], ["C", 0.0013, 0.3331, 0.5659], ["Si", 0.1668, 0.6668, 0.526], ["Si", 0.3337, 0.0007, 0.5264], ["Si", 0.165, 0.1658, 0.5272], ["Si", 0.3326, 0.5002, 0.5265], ["Si", 0.4985, 0.8338, 0.5266], ["Si", 0.4986, 0.3335, 0.5252], ["Si", 0.6672, 0.6684, 0.5266], ["Si", 0.834, 0.9995, 0.5266], ["Si", 0.6673, 0.1662, 0.5253], ["Si", 0.8339, 0.5007, 0.5245], ["Si", 0.0002, 0.8339, 0.5268], ["Si", 0.0012, 0.3328, 0.5261], ["C", 0.1667, 0.5, 0.5128], ["C", 0.3333, 0.8333, 0.5128], ["C", 0.1667, 1.0, 0.5128], ["C", 0.3333, 0.3333, 0.5128], ["C", 0.5, 0.6667, 0.5128], ["C", 0.5, 0.1667, 0.5128], ["C", 0.6667, 0.5, 0.5128], ["C", 0.8333, 0.8333, 0.5128], ["C", 0.6667, 1.0, 0.5128], ["C", 0.8333, 0.3333, 0.5128], ["C", 0.0, 0.6667, 0.5128], ["C", 0.0, 0.1667, 0.5128], ["Si", 0.1667, 0.5, 0.4728], ["Si", 0.3333, 0.8333, 0.4728], ["Si", 0.1667, 1.0, 0.4728], ["Si", 0.3333, 0.3333, 0.4728], ["Si", 0.5, 0.6667, 0.4728], ["Si", 0.5, 0.1667, 0.4728], ["Si", 0.6667, 0.5, 0.4728], ["Si", 0.8333, 0.8333, 0.4728], ["Si", 0.6667, 1.0, 0.4728], ["Si", 0.8333, 0.3333, 0.4728], ["Si", 0.0, 0.6667, 0.4728], ["Si", 0.0, 0.1667, 0.4728], ["C", 0.1667, 0.6667, 0.4594], ["C", 0.3333, 0.0, 0.4594], ["C", 0.1667, 0.1667, 0.4594], ["C", 0.3333, 0.5, 0.4594], ["C", 0.5, 0.8333, 0.4594], ["C", 0.5, 0.3333, 0.4594], ["C", 0.6667, 0.6667, 0.4594], ["C", 0.8333, 0.0, 0.4594], ["C", 0.6667, 0.1667, 0.4594], ["C", 0.8333, 0.5, 0.4594], ["C", 0.0, 0.8333, 0.4594], ["C", 0.0, 0.3333, 0.4594], ["Si", 0.1667, 0.6667, 0.4195], ["Si", 0.3333, 0.0, 0.4195], ["Si", 0.1667, 0.1667, 0.4195], ["Si", 0.3333, 0.5, 0.4195], ["Si", 0.5, 0.8333, 0.4195], ["Si", 0.5, 0.3333, 0.4195], ["Si", 0.6667, 0.6667, 0.4195], ["Si", 0.8333, 0.0, 0.4195], ["Si", 0.6667, 0.1667, 0.4195], ["Si", 0.8333, 0.5, 0.4195], ["Si", 0.0, 0.8333, 0.4195], ["Si", 0.0, 0.3333, 0.4195], ["C", 1.0, 0.5, 0.4064], ["C", 0.1667, 0.8333, 0.4064], ["C", 0.0, 0.0, 0.4064], ["C", 0.1667, 0.3333, 0.4064], ["C", 0.3333, 0.6667, 0.4064], ["C", 0.3333, 0.1667, 0.4064], ["C", 0.5, 0.5, 0.4064], ["C", 0.6667, 0.8333, 0.4064], ["C", 0.5, 1.0, 0.4064], ["C", 0.6667, 0.3333, 0.4064], ["C", 0.8333, 0.6667, 0.4064], ["C", 0.8333, 0.1667, 0.4064], ["Si", 1.0, 0.5, 0.3663], ["Si", 0.1667, 0.8333, 0.3663], ["Si", 0.0, 0.0, 0.3663], ["Si", 0.1667, 0.3333, 0.3663], ["Si", 0.3333, 0.6667, 0.3663], ["Si", 0.3333, 0.1667, 0.3663], ["Si", 0.5, 0.5, 0.3663], ["Si", 0.6667, 0.8333, 0.3663], ["Si", 0.5, 1.0, 0.3663], ["Si", 0.6667, 0.3333, 0.3663], ["Si", 0.8333, 0.6667, 0.3663], ["Si", 0.8333, 0.1667, 0.3663], ["C", 0.1667, 0.6667, 0.353], ["C", 0.3333, 0.0, 0.353], ["C", 0.1667, 0.1667, 0.353], ["C", 0.3333, 0.5, 0.353], ["C", 0.5, 0.8333, 0.353], ["C", 0.5, 0.3333, 0.353], ["C", 0.6667, 0.6667, 0.353], ["C", 0.8333, 0.0, 0.353], ["C", 0.6667, 0.1667, 0.353], ["C", 0.8333, 0.5, 0.353], ["C", 0.0, 0.8333, 0.353], ["C", 0.0, 0.3333, 0.353], ["H", 0.1667, 0.6667, 0.3304], ["H", 0.3333, 0.0, 0.3304], ["H", 0.1667, 0.1667, 0.3304], ["H", 0.3333, 0.5, 0.3304], ["H", 0.5, 0.8333, 0.3304], ["H", 0.5, 0.3333, 0.3304], ["H", 0.6667, 0.6667, 0.3304], ["H", 0.8333, 0.0, 0.3304], ["H", 0.6667, 0.1667, 0.3304], ["H", 0.8333, 0.5, 0.3304], ["H", 0.0, 0.8333, 0.3304], ["H", 0.0, 0.3333, 0.3304], ["Si", 0.9937, 0.4938, 0.9989], ["Si", 0.1674, 0.8387, 0.9988], ["Si", 0.9982, 0.9969, 0.0005], ["Si", 0.1658, 0.3306, 0.0011], ["Si", 0.333, 0.6636, 0.9998], ["Si", 0.3366, 0.1697, 0.9971], ["Si", 0.5051, 0.5017, 0.0011], ["Si", 0.6658, 0.8293, 0.0003], ["Si", 0.4991, 0.995, 0.9998], ["Si", 0.6648, 0.3302, 0.0], ["Si", 0.834, 0.6656, 0.0], ["Si", 0.8315, 0.161, 0.0005], ["C", 0.1635, 0.665, 0.0115], ["C", 0.3353, 0.002, 0.0122], ["C", 0.1671, 0.1643, 0.0125], ["C", 0.3334, 0.498, 0.0133], ["C", 0.4989, 0.83, 0.0134], ["C", 0.5002, 0.3319, 0.0132], ["C", 0.6688, 0.6668, 0.0143], ["C", 0.8324, 0.9968, 0.0136], ["C", 0.6655, 0.1634, 0.0129], ["C", 0.8316, 0.4966, 0.013], ["C", 0.0008, 0.8331, 0.0135], ["C", 0.9984, 0.3311, 0.0132], ["Si", 0.1656, 0.6663, 0.0525], ["Si", 0.3336, 0.0009, 0.0525], ["Si", 0.1672, 0.1659, 0.0528], ["Si", 0.3335, 0.4999, 0.0532], ["Si", 0.4998, 0.8326, 0.0532], ["Si", 0.4997, 0.3324, 0.0529], ["Si", 0.6673, 0.6669, 0.0535], ["Si", 0.8331, 0.9991, 0.0533], ["Si", 0.6661, 0.166, 0.053], ["Si", 0.833, 0.4993, 0.053], ["Si", 0.0003, 0.8334, 0.0531], ["Si", 0.9995, 0.3333, 0.0532], ["C", 0.1667, 0.5, 0.0664], ["C", 0.3333, 0.8333, 0.0664], ["C", 0.1667, 1.0, 0.0664], ["C", 0.3333, 0.3333, 0.0664], ["C", 0.5, 0.6667, 0.0664], ["C", 0.5, 0.1667, 0.0664], ["C", 0.6667, 0.5, 0.0664], ["C", 0.8333, 0.8333, 0.0664], ["C", 0.6667, 1.0, 0.0664], ["C", 0.8333, 0.3333, 0.0664], ["C", 0.0, 0.6667, 0.0664], ["C", 0.0, 0.1667, 0.0664], ["Si", 0.1667, 0.5, 0.1064], ["Si", 0.3333, 0.8333, 0.1064], ["Si", 0.1667, 1.0, 0.1064], ["Si", 0.3333, 0.3333, 0.1064], ["Si", 0.5, 0.6667, 0.1064], ["Si", 0.5, 0.1667, 0.1064], ["Si", 0.6667, 0.5, 0.1064], ["Si", 0.8333, 0.8333, 0.1064], ["Si", 0.6667, 1.0, 0.1064], ["Si", 0.8333, 0.3333, 0.1064], ["Si", 0.0, 0.6667, 0.1064], ["Si", 0.0, 0.1667, 0.1064], ["C", 0.1667, 0.6667, 0.1198], ["C", 0.3333, 0.0, 0.1198], ["C", 0.1667, 0.1667, 0.1198], ["C", 0.3333, 0.5, 0.1198], ["C", 0.5, 0.8333, 0.1198], ["C", 0.5, 0.3333, 0.1198], ["C", 0.6667, 0.6667, 0.1198], ["C", 0.8333, 0.0, 0.1198], ["C", 0.6667, 0.1667, 0.1198], ["C", 0.8333, 0.5, 0.1198], ["C", 0.0, 0.8333, 0.1198], ["C", 0.0, 0.3333, 0.1198], ["Si", 0.1667, 0.6667, 0.1597], ["Si", 0.3333, 0.0, 0.1597], ["Si", 0.1667, 0.1667, 0.1597], ["Si", 0.3333, 0.5, 0.1597], ["Si", 0.5, 0.8333, 0.1597], ["Si", 0.5, 0.3333, 0.1597], ["Si", 0.6667, 0.6667, 0.1597], ["Si", 0.8333, 0.0, 0.1597], ["Si", 0.6667, 0.1667, 0.1597], ["Si", 0.8333, 0.5, 0.1597], ["Si", 0.0, 0.8333, 0.1597], ["Si", 0.0, 0.3333, 0.1597], ["C", 1.0, 0.5, 0.1728], ["C", 0.1667, 0.8333, 0.1728], ["C", 0.0, 0.0, 0.1728], ["C", 0.1667, 0.3333, 0.1728], ["C", 0.3333, 0.6667, 0.1728], ["C", 0.3333, 0.1667, 0.1728], ["C", 0.5, 0.5, 0.1728], ["C", 0.6667, 0.8333, 0.1728], ["C", 0.5, 1.0, 0.1728], ["C", 0.6667, 0.3333, 0.1728], ["C", 0.8333, 0.6667, 0.1728], ["C", 0.8333, 0.1667, 0.1728], ["Si", 1.0, 0.5, 0.2129], ["Si", 0.1667, 0.8333, 0.2129], ["Si", 0.0, 0.0, 0.2129], ["Si", 0.1667, 0.3333, 0.2129], ["Si", 0.3333, 0.6667, 0.2129], ["Si", 0.3333, 0.1667, 0.2129], ["Si", 0.5, 0.5, 0.2129], ["Si", 0.6667, 0.8333, 0.2129], ["Si", 0.5, 1.0, 0.2129], ["Si", 0.6667, 0.3333, 0.2129], ["Si", 0.8333, 0.6667, 0.2129], ["Si", 0.8333, 0.1667, 0.2129], ["C", 0.1667, 0.6667, 0.2262], ["C", 0.3333, 0.0, 0.2262], ["C", 0.1667, 0.1667, 0.2262], ["C", 0.3333, 0.5, 0.2262], ["C", 0.5, 0.8333, 0.2262], ["C", 0.5, 0.3333, 0.2262], ["C", 0.6667, 0.6667, 0.2262], ["C", 0.8333, 0.0, 0.2262], ["C", 0.6667, 0.1667, 0.2262], ["C", 0.8333, 0.5, 0.2262], ["C", 0.0, 0.8333, 0.2262], ["C", 0.0, 0.3333, 0.2262], ["H", 0.1667, 0.6667, 0.2488], ["H", 0.3333, 0.0, 0.2488], ["H", 0.1667, 0.1667, 0.2488], ["H", 0.3333, 0.5, 0.2488], ["H", 0.5, 0.8333, 0.2488], ["H", 0.5, 0.3333, 0.2488], ["H", 0.6667, 0.6667, 0.2488], ["H", 0.8333, 0.0, 0.2488], ["H", 0.6667, 0.1667, 0.2488], ["H", 0.8333, 0.5, 0.2488], ["H", 0.0, 0.8333, 0.2488], ["H", 0.0, 0.3333, 0.2488], ["O", 0.8263, 0.2681, 0.9113], ["Tb", 0.7836, 0.5398, 0.8247], ["Tb", 0.6192, 0.0731, 0.8229], ["O", 0.1249, 0.6783, 0.6644], ["O", 0.9982, 0.5957, 0.7207], ["O", 0.143, 0.3525, 0.912], ["Tb", 0.2817, 0.3415, 0.7648], ["O", 0.3351, 0.0677, 0.9003], ["Tb", 0.7855, 0.499, 0.9342], ["N", 0.251, 0.3719, 0.7198], ["O", 0.3165, 0.665, 0.6145], ["O", 0.3864, 0.0099, 0.8415], ["N", 0.7199, 0.6028, 0.726], ["Tb", 0.016, 0.7983, 0.639], ["O", 0.4993, 0.8495, 0.802], ["O", 0.9729, 0.3597, 0.6635], ["O", 0.1994, 0.8492, 0.6131], ["Tb", 0.4784, 0.8379, 0.6454], ["N", 0.4023, 0.965, 0.6781], ["O", 0.6954, 0.6981, 0.8338], ["N", 0.1711, 0.8489, 0.9621], ["O", 0.8075, 0.6885, 0.9085], ["O", 0.6635, 0.3252, 0.965], ["Tb", 0.0888, 0.4477, 0.7097], ["Hf", 0.1625, 0.6732, 0.9467], ["O", 0.9471, 0.0828, 0.6956], ["O", 0.2183, 0.445, 0.798], ["N", 0.554, 0.9699, 0.9084], ["O", 0.9911, 0.9875, 0.965], ["N", 0.5238, 0.0408, 0.6181], ["Tb", 0.9949, 0.1418, 0.6467], ["O", 0.3376, 0.1816, 0.6146], ["Tb", 0.996, 0.3763, 0.7989], ["Hf", 0.9857, 0.3077, 0.9416], ["Tb", 0.842, 0.0858, 0.7557], ["O", 0.5019, 0.9846, 0.965], ["N", 0.3296, 0.6625, 0.9631], ["Tb", 0.2648, 0.527, 0.8821], ["N", 0.9798, 0.9742, 0.6188], ["Hf", 0.6935, 0.4824, 0.6885], ["Tb", 0.853, 0.9294, 0.8216], ["O", 0.874, 0.9924, 0.9113], ["O", 0.5768, 0.041, 0.739], ["O", 0.997, 0.5679, 0.818], ["Tb", 0.1891, 0.8042, 0.7043], ["O", 0.5657, 0.38, 0.9042], ["Tb", 0.4478, 0.6072, 0.7054], ["Tb", 0.782, 0.3123, 0.6352], ["Tb", 0.204, 0.8026, 0.8171], ["O", 0.6427, 0.8373, 0.614], ["O", 0.8362, 0.8693, 0.7759], ["Tb", 0.6723, 0.6751, 0.6371], ["O", 0.4799, 0.5662, 0.775], ["N", 0.4037, 0.4438, 0.8564], ["O", 0.0505, 0.904, 0.7175], ["Hf", 0.8302, 0.477, 0.7443], ["O", 0.8433, 0.1695, 0.6144], ["N", 0.6658, 0.8262, 0.9636], ["N", 0.8354, 0.6356, 0.6149], ["N", 0.9867, 0.4827, 0.9604], ["Hf", 0.5042, 0.8009, 0.9393], ["O", 0.2393, 0.8483, 0.7718], ["O", 0.3436, 0.1316, 0.7233], ["O", 0.305, 0.6945, 0.8478], ["O", 0.9851, 0.4856, 0.6119], ["O", 0.2002, 0.6928, 0.9057], ["Tb", 0.0676, 0.9205, 0.7664], ["N", 0.4962, 0.4996, 0.6148], ["Hf", 0.8237, 0.8226, 0.9419], ["O", 0.6174, 0.7935, 0.6743], ["O", 0.8392, 0.1583, 0.966], ["Hf", 0.1441, 0.5342, 0.6414], ["Hf", 0.1564, 0.1419, 0.711], ["O", 0.5304, 0.5035, 0.676], ["Tb", 0.6094, 0.6004, 0.8823], ["N", 0.8371, 0.6697, 0.9644], ["Hf", 0.519, 0.1351, 0.7089], ["Tb", 0.3594, 0.8856, 0.881], ["Tb", 0.1693, 0.0157, 0.936], ["Hf", 0.4169, 0.0996, 0.645], ["O", 0.8344, 0.6866, 0.6726], ["N", 0.8329, 0.1325, 0.8001], ["N", 0.3426, 0.1799, 0.9599], ["Tb", 0.3526, 0.3667, 0.6467], ["O", 0.2027, 0.1478, 0.6677], ["O", 0.2907, 0.676, 0.722], ["O", 0.2901, 0.536, 0.6682], ["O", 0.7338, 0.0155, 0.8544], ["Tb", 0.4465, 0.2503, 0.8644], ["Hf", 0.7594, 0.069, 0.8951], ["Tb", 0.4379, 0.8324, 0.7574], ["O", 0.7607, 0.5416, 0.7799], ["O", 0.9403, 0.357, 0.7531], ["Tb", 0.8107, 0.8378, 0.7023], ["O", 0.6295, 0.8008, 0.7363], ["N", 0.5861, 0.2775, 0.6631], ["Tb", 0.4268, 0.6114, 0.82], ["N", 0.4651, 0.6369, 0.9093], ["N", 0.084, 0.1295, 0.756], ["O", 0.6446, 0.3105, 0.837], ["O", 0.1595, 0.3418, 0.6173], ["Hf", 0.6799, 0.6712, 0.7622], ["O", 0.1603, 0.3279, 0.9661], ["Tb", 0.5235, 0.1512, 0.9351], ["O", 0.5146, 0.5081, 0.9671], ["O", 0.042, 0.8848, 0.815], ["N", 0.6987, 0.3354, 0.7171], ["Tb", 0.3573, 0.4003, 0.9377]]}, "definitions": "The barrier for holes is the channel's valence edge less the insulator's, and that for electrons is the insulator's conduction edge less the channel's. By our own rule, the glass's valence edge passes over one filled level for every 20 anions, which in oxides usually puts it 0.2 to 0.7 eV under the highest, and with nitrogen can put it further. Its conduction edge passes over up to as many empty levels that are spread over fewer than ten atoms.", "run_times": ["r²SCAN and HSE06 on the channel's crystal in our DFT code (8 atoms): 8 s on 16 vCPUs (Intel Xeon).", "melt, quench and vibrations of the glass with PET-MAD, 6 runs (97 atoms): 1,606 to 2,038 s each on 4 vCPUs (AMD EPYC).", "r²SCAN relaxation of the glass in our DFT code, 6 runs (97 atoms): 397 to 690 s each on 16 vCPUs (AMD EPYC, Intel Xeon).", "levels of the glass in our DFT code, once with HSE06 and twice with dielectric-dependent PBE0, 6 runs (97 atoms): 275 to 906 s each on 16 vCPUs (AMD EPYC, Intel Xeon).", "melt and quench of the insulator on the channel with PET-MAD, 10 runs (276 atoms): 806 to 1,476 s each on 16 vCPUs (AMD EPYC, Intel Xeon).", "r²SCAN relaxation of the stack in our DFT code, 10 runs (372 atoms): 258 to 613 s each on 16 vCPUs (AMD EPYC, Intel Xeon)."]}